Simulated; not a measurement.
{"formula": "Fr2Mn3Cl8", "space_group": "C2/m", "property": "Bader charges", "method": {"name": "r²SCAN+U+rVV10 (U = 1.7 eV on Mn), with Bader's analysis of the density", "program": "our DFT code", "known_error": "In our tests on over 100 crystals, our DFT code's and VASP's mean charges of an element differed by 0.01 e in the median, and by about 0.3 e at most, in perchlorates, where our DFT code's match a calculation with all the electrons."}, "notes": ["A Bader charge is not an oxidation state: in a salt it's usually smaller, and in an alloy it also counts how the atoms share the space.", "Our own script averages the atoms' charges, and gives any maximum of the density on a bond between two like atoms of a non-metal or metalloid to those atoms.", "The values leave out spin–orbit coupling.", "The remaining notes are on the crystal's structure and ground state.", "Nearly all the compounds of Fr from which the hull is built are copies of like elements' compounds, so a missing competing phase is likelier than usual.", "In our tests on five chlorides and bromides, the gap in r²SCAN with a U was up to 1.5 eV too narrow.", "r²SCAN+U+rVV10 can choose the wrong magnetic order, or give one to a crystal that really has none."], "structure": {"cell": {"a": 16.714, "b": 7.603, "c": 6.584, "beta": 106.39}, "sites": [["Fr", "4i", 0.2615, 0, 0.8286], ["Mn", "2a", 0, 0, 0], ["Mn", "4h", 0, 0.2599, 0.5], ["Cl", "4i", 0.0881, 0, 0.3925], ["Cl", "4i", 0.4027, 0, 0.5439], ["Cl", "8j", 0.0838, 0.2322, 0.8813]], "relaxed_in": "r²SCAN+U+rVV10 (U = 1.7 eV on Mn)", "starting_structure": "a guess, made by putting other elements into another crystal's structure, with its cell estimated from like compounds, by learned potentials and a fit to DFT's volumes"}, "values": {"mean_charges_e": {"Fr": 0.89, "Mn": 1.46, "Cl": -0.77}, "mean_basin_volumes_Å3": {"Fr": 43.0, "Mn": 11.5, "Cl": 31.7}}, "ground_state": {"method": "r²SCAN+U+rVV10", "program": "our DFT code", "energy_above_hull_meV_per_atom": 73, "magnetic_order": "antiferromagnetic"}, "notes_on_the_results": {"notes": ["The basins leave out 7% of the cell, where the density is under 0.001 electrons per bohr³."]}, "run_times": {"this_property": ["Our DFT code, r²SCAN+U+rVV10 single point with Bader charges (26 atoms, 60 k-points, spin-polarised): 83 s on 16 vCPUs (Intel Xeon)."]}}